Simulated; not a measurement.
{"formula": "ZrFe4B2", "space_group": "P4_2/mnm", "property": "relaxed structure and formation energy", "method": {"name": "r²SCAN", "program": "dft", "known_error": "On magnetic metals in our tests, it missed measured formation enthalpies by 0.08 eV per atom and volumes by 2% on average. Its competing phases and elements may have used any of our builds. Put on one zero, their energies agreed within 0.13 meV per atom in nine of ten, but about one magnetic run in fifty ended in another state."}, "notes": ["A learned potential took the relaxation's first steps, and DFT finished it. No distortion of lower symmetry was looked for, except any that an order of spins or orbitals brings, so the crystal may be unstable against one.", "The hull is built from a list of measured and predicted phases of these elements, in the same method. Most of those were relaxed by a learned potential and then loosely by DFT, which in a few left the potential's cell as it was.", "In our tests the cohesive energies of 22 transition metals missed by 0.4 eV per atom on average, and a compound carries its elements' errors in proportion.", "The states at the Fermi level are averaged over about 0.1 eV.", "The formation energy is relative to ω-Zr (lower in r²SCAN than its usual form), ferromagnetic bcc Fe and α-rhombohedral B.", "Our list of phases has no other structure of this formula, so none was compared.", "r²SCAN puts the magnetic metals Cr, Fe and Co too low in energy beside many of their compounds, so one that has been made can seem unstable, most of all where that element is among its competing phases. In our tests, the formation energies of CoSb, Co₂P, Zr₂Co, HfCo₂, FeGe, FeSi and Cr₃Si lay about 0.1 to 0.2 eV per atom above measured ones, but those of Pt's alloys with Cr or Fe (CrPt₃, FePt, FePt₃ and Fe₃Pt) lay about as far below.", "r²SCAN can give a metal moments that are too large, or that the real one lacks, and can choose the wrong order."], "values": {"formation_energy_eV_per_atom": -0.303, "energy_above_hull_meV_per_atom": 152, "cohesive_energy_eV_per_atom": 5.55, "band_gap_eV": 0.0, "states_at_fermi_level_per_eV_per_atom": 0.52, "unenhanced_sommerfeld_coefficient_mJ_per_K2_per_mol_of_atoms": 1.23, "density_g_per_cm3": 7.24, "volume_Å3_per_atom": 11.02, "magnetic_order": "ferromagnetic", "kind_of_order_is_decided_in_this_method": true, "net_moment_μB_per_formula_unit": 8.56, "dimensions_of_bonding": 3, "is_polar": false, "nearest_neighbours_Å": {"Fe–B": 2.14, "Zr–B": 2.63}, "neighbours": {"Zr": "6 B (4 at 2.63 and 2 at 2.85 Å), 12 Fe (8 at 2.85 and 4 at 3.17 Å) and 2 Zr at 3.11 Å [ZrB₆ octahedron, angles 73 to 107°]", "Fe": "3 B (2 at 2.14 and 1 at 2.24 Å), 6 Fe (5 at 2.45 and 1 at 2.67 Å) and 3 Zr (2 at 2.85 and 1 at 3.17 Å) [2 more Fe at 3.11 Å]", "B": "6 Fe (4 at 2.14 and 2 at 2.24 Å) and 3 Zr (2 at 2.63 and 1 at 2.85 Å)"}, "lowest_mixture_of_other_formulas": [{"formula": "Fe", "share_of_atoms": 0.571}, {"formula": "ZrB2", "space_group": "P6/mmm", "share_of_atoms": 0.429, "formation_energy_eV_per_atom": -1.063, "structure_is_from": "the Materials Project"}], "energy_above_that_mixture_meV_per_atom": 152}, "structure": {"cell": {"a": 7.037, "c": 3.114}, "sites": [["Zr", "2a", 0, 0, 0], ["Fe", "8i", 0.1707, 0.5833, 0], ["B", "4f", 0.2867, 0.2867, 0]], "relaxed_in": "r²SCAN", "before_relaxation": {"source": "a calculated one, made by putting other elements into a structure from the Materials Project or the Crystallography Open Database and relaxing it with the learned potential PET-OMat", "space_group": "P4_2/mnm", "cell": {"a": 6.587, "c": 3.372}, "sites": [["Zr", "2a", 0, 0, 0], ["Fe", "8i", 0.1623, 0.5841, 0], ["B", "4f", 0.2847, 0.2847, 0]]}}, "run_times": {"relaxation_and_ground_state": ["The learned potential PET-OMat, first guess at the structure, which DFT may not use (14 atoms): 11 s on 4 vCPUs (AMD EPYC).", "r²SCAN single point, 7 runs (14 atoms): from 12 s (72 k-points, spin-polarised) to 28 s (320 k-points, spin-polarised, light settings) on 4 vCPUs (AMD EPYC), summing to 2.4 min.", "r²SCAN single point, 25 runs (spin-polarised): from 8 s (14 atoms, 288 k-points, light settings) to 45 s (28 atoms, 288 k-points) on 16 vCPUs (AMD EPYC), summing to 6.7 min.", "r²SCAN relaxation, 5 runs (spin-polarised): from 10 s (14 atoms, 252 k-points, 8 steps) to 40 s (28 atoms, 126 k-points, 6 steps) on 16 vCPUs (AMD EPYC), summing to 98 s.", "r²SCAN single point with band energies (14 atoms, 550 k-points, bands at 160 k-points, spin-polarised): 24 s on 16 vCPUs (AMD EPYC).", "Together these used 2.5 vCPU-hours."]}}